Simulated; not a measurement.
{"formula": "BeCdSi2P4", "space_group": "I-4", "property": "elastic stiffness", "method": {"name": "r²SCAN, from the stresses under strains of about 1% with the atoms relaxed, at 0 K", "program": "dft", "known_error": "In our tests of r²SCAN on semiconductors and insulators without moments, the bulk modulus was typically 6% from the measured one (167 crystals), and the shear modulus 4%, mostly too high (57)."}, "notes": ["The constants are the independent ones, in Voigt's notation, with x along a and y in the plane of a and b.", "The first three moduli are a polycrystal's, as Hill's means of Reuss's and Voigt's bounds, and they give the sound speeds and the Debye temperature. The hydrostatic bulk modulus is a single crystal's, in the limit of zero pressure. The minimum conductivity is Cahill's estimate of what vibrations alone would carry in the same solid fully disordered, at high temperature, and isn't the crystal's.", "An elastically stable crystal can still have unstable vibrations.", "The remaining notes are on the crystal's structure and ground state.", "The gap in r²SCAN is typically 20 to 30% too narrow, by our tests."], "values": {"bulk_modulus_GPa": 90.1, "shear_modulus_GPa": 55.7, "young_modulus_GPa": 139, "poisson_ratio": 0.24, "elastically_stable": true, "elastic_constants_GPa": {"C11": 142, "C12": 60.2, "C13": 65.4, "C33": 144, "C44": 70.7, "C66": 68.7, "C16": 1.1}, "density_g_per_cm3": 3.31, "hydrostatic_bulk_modulus_GPa": 90.1, "bulk_modulus_bounds_GPa": [90.1, 90.1], "shear_modulus_bounds_GPa": [53.5, 57.9], "universal_anisotropy_index": 0.41, "bulk_over_shear_modulus": 1.62, "young_moduli_along_x_y_z_GPa": [105, 105, 102], "linear_compressibilities_along_x_y_z_per_TPa": [3.81, 3.81, 3.48], "longitudinal_sound_speed_km_per_s": 7.05, "transverse_sound_speed_km_per_s": 4.1, "mean_sound_speed_km_per_s": 4.55, "debye_temperature_K": 509, "minimum_lattice_thermal_conductivity_W_per_m_K": 1.2}, "structure": {"cell": {"a": 5.376, "c": 10.466}, "sites": [["Be", "2a", 0, 0, 0], ["Cd", "2c", 0, 0.5, 0.25], ["Si", "2b", 0, 0, 0.5], ["Si", "2d", 0, 0.5, 0.75], ["P", "8g", 0.2257, 0.2668, 0.8856]], "relaxed_in": "r²SCAN", "starting_structure": "a calculated one from the Open Quantum Materials Database"}, "ground_state": {"method": "r²SCAN", "program": "dft", "energy_above_hull_meV_per_atom": 48, "magnetic_order": "none"}, "run_times": {"this_property": ["r²SCAN relaxation in a fixed cell for the elastic constants, 4 runs (8 atoms, 128 k-points): from 9 s (4 steps) to 14 s (5 steps) on 16 vCPUs (AMD EPYC), summing to 46 s.", "r²SCAN relaxation in a fixed cell for the elastic constants (8 atoms, 128 k-points, 2 steps): 8 s on 4 vCPUs (AMD EPYC).", "Together these used 13 vCPU-minutes."]}}